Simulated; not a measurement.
{"formula": "SrCaY2", "space_group": "P4mm", "property": "plasma frequency and Fermi velocity", "method": {"name": "r²SCAN", "program": "The DFT code and BoltzTraP2 26.3.1", "known_error": "In our tests on 28 metals, its plasma frequencies missed the measured ones by 13% in the median and were mostly too high, most of all in the magnets Fe and FeSn, at 1.7 and 2.6 times the measured."}, "notes": ["BoltzTraP2 interpolated the bands from 315 irreducible k-points. The sums over the Fermi surface are at 300 K, without spin–orbit coupling. The plasma frequency is Drude's, unscreened. All electrons are taken to have one mean free path λ, which isn't calculated. Correlations that make electrons heavier are left out.", "These are the figures of the magnetic order that is given, and can change much with that order.", "The remaining notes are on the crystal's structure and ground state.", "r²SCAN can give a metal moments that are too large, or that the real one lacks, and can choose the wrong order."], "values": {"plasma_frequency_eV": 1.56, "rms_fermi_velocity_1e5_m_per_s": 2.11, "resistivity_times_mean_free_path_1e-16_ohm_m2": 46.9, "lowest_plasma_frequency_eV": 0.87, "highest_plasma_frequency_eV": 1.81, "resistivity_times_mean_free_path_along_best_axis_1e-16_ohm_m2": 35.3, "resistivity_times_mean_free_path_along_worst_axis_1e-16_ohm_m2": 137, "spin_polarisation_of_current_percent": -35}, "structure": {"cell": {"a": 3.858, "c": 10.893}, "sites": [["Sr", "1a", 0, 0, 0], ["Ca", "1b", 0.5, 0.5, 0.2961], ["Y", "1a", 0, 0, 0.5306], ["Y", "1b", 0.5, 0.5, 0.7305]], "relaxed_in": "r²SCAN", "starting_structure": "a calculated one from the Alexandria database"}, "ground_state": {"method": "r²SCAN", "program": "dft", "energy_above_hull_meV_per_atom": 104, "magnetic_order": "ferromagnetic"}, "notes_on_the_results": {"notes": ["The plasma frequency is 1.81 eV in the ab plane and 0.87 along c, with a root mean square of 1.56.", "The resistivity times λ is 35.3 × 10⁻¹⁶ Ω m² in the ab plane and 137 along c, with a harmonic mean of 46.9.", "The mean plasma frequency is 0.89 eV for the majority spin and 1.28 eV for the minority spin, which add in squares. In these sums the two spins have 0.31 and 0.54 states per eV and atom, with root-mean-square velocities of 2.01 and 2.17 × 10⁵ m/s. With one relaxation time, the current's spin polarisation is 35%, in favour of the minority spin."]}, "run_times": {"this_property": ["r²SCAN single point with band energies, 5 runs (4 atoms, 1,296 k-points, spin-polarised): from 35 s (bands at 140 k-points) to 90 s (bands at 320 k-points) on 16 vCPUs (Intel Xeon), summing to 5.5 min.", "BoltzTraP2, band interpolation and Boltzmann transport, 3 runs (4 atoms, 10 bands): from 4 s (56 irreducible k-points) to 4 s (315 irreducible k-points) on 4 vCPUs (AMD EPYC), summing to 12 s.", "Together these used 89 vCPU-minutes."]}}